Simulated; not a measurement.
{"formula": "AcIr3Ge2", "space_group": "P6/mmm", "property": "Bader charges", "method": {"name": "r²SCAN, with Bader's analysis of the density", "program": "our DFT code", "known_error": "In our tests on over 100 crystals, our DFT code's and VASP's mean charges of an element differed by 0.01 e in the median, and by about 0.3 e at most, in perchlorates, where our DFT code's match a calculation with all the electrons."}, "notes": ["A Bader charge is not an oxidation state: in a salt it's usually smaller, and in an alloy it also counts how the atoms share the space.", "Our own script averages the atoms' charges, and gives any maximum of the density on a bond between two like atoms of a non-metal or metalloid to those atoms.", "Electrons between the atoms, as in an electride, count as an atom's unless the density has a maximum there.", "The values leave out spin–orbit coupling."], "structure": {"cell": {"a": 5.763, "c": 3.797}, "sites": [["Ac", "1a", 0, 0, 0], ["Ir", "3g", 0.5, 0, 0.5], ["Ge", "2c", "1/3", "2/3", 0]], "relaxed_in": "r²SCAN", "starting_structure": "a calculated one from the Alexandria database"}, "values": {"mean_charges_e": {"Ac": 1.82, "Ir": -0.84, "Ge": 0.35}, "mean_basin_volumes_Å3": {"Ac": 22.3, "Ir": 20.2, "Ge": 13.1}}, "ground_state": {"method": "r²SCAN", "program": "our DFT code", "energy_above_hull_meV_per_atom": 0, "magnetic_order": "none"}, "run_times": {"this_property": ["Our DFT code, r²SCAN single point with Bader charges (6 atoms, 1,053 k-points): 16 s on 4 vCPUs (Intel Xeon)."]}}